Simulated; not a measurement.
{"formula": "GaN", "space_group": "F-43m", "property": "the electronic and static permittivities, Born charges and optical vibrations at Γ", "method": {"name": "the dielectric response, starting from the crystal as relaxed in RPBE", "program": "our DFT code", "run_in": "RPBE", "as_run": ["Our DFT code calculated the response to a field and the vibrations at Γ by perturbation theory in RPBE, for the relaxed crystal. The k-mesh may be coarse for the vibrations. It wasn't refined further, since a small error in their forces would change the static permittivity by under 4%."], "by_quantity": ["birefringence: RPBE, of the electrons alone, at long wavelengths; in size", "refractive index: RPBE, of the electrons alone, at long wavelengths"], "in_general": "Perturbation theory gives the electronic permittivity and, except in most magnets, the Born charges. Where it can't take the ground state's functional, another stands in. Harmonic vibrations give the ions' part. Against measurements, r²SCAN's electronic permittivity was typically 5% off (HSE06's 2%), at worst 31% high or 66% low, and the top frequency 3%. Across 120 crystals, r²SCAN's static permittivity was typically 4% off below 20, and 21% above. Our DFT code gives the electrons' response and force constants. A repeat uses VASP. Our own scripts take slopes where runs give only forces or Berry phases, impose symmetry and sum rules, find the modes, and apply Gonze and Lee's formulas.", "caveats": ["In our tests r²SCAN's ε∞ was 7% above measurement in GaAs, but 29% in Cu₂O, whose band edge has d states."]}, "notes": ["Our DFT code calculated the response to a field and the vibrations at Γ by perturbation theory in RPBE, for the relaxed crystal. The k-mesh may be coarse for the vibrations. It wasn't refined further, since a small error in their forces would change the static permittivity by under 4%."], "caution": "Some of these results are doubtful; see the notes after them.", "structure": {"cell": {"a": 4.584}, "sites": [["Ga", "4a", 0, 0, 0], ["N", "4c", 0.25, 0.25, 0.25]], "relaxed_in": "RPBE", "starting_structure": "a calculated one from the Open Quantum Materials Database"}, "values": {"electronic_permittivity": 6.27, "static_permittivity": 11.3, "refractive_index": 2.505, "birefringence": 0, "lowest_optical_vibration_at_Γ_in_cm⁻¹": 503, "highest_vibration_at_Γ_without_the_longitudinal_shift_in_cm⁻¹": 503, "highest_vibration_at_Γ_with_the_longitudinal_shift_in_cm⁻¹": 676}, "notes_on_the_results": {"notes": ["Electronic permittivity ε∞, with the ions held: 6.27. Well below the gap and above the vibrations, the mean gives a refractive index of 2.505. In RPBE, whose gaps are usually too narrow, the least direct gap is only 1.44 eV, so the index and the figures that follow from it may be too large. In our tests r²SCAN's ε∞ was 7% above measurement in GaAs, but 29% in Cu₂O, whose band edge has d states.", "Born charges in e, as means over directions: Ga +2.70, N −2.70.", "Static permittivity, with the ions free and the cell held: 11.3. The ions' part comes from the vibration at 503 cm⁻¹, whose kinetic energy is 83% N and 17% Ga.", "Optical vibrations at Γ, without the longitudinal shift, in cm⁻¹: 503* (×3). Those marked * are infrared-active. With the field that a long polar wave brings, the highest frequency in any direction is 676 cm⁻¹."], "on_the_method": {"caveats": ["In RPBE, whose gaps are usually too narrow, the least direct gap is only 1.44 eV, so the index and the figures that follow from it may be too large."]}}, "run_times": {"this_calculation": ["Our DFT code, RPBE DFPT Γ-point phonons, permittivity and Born charges with their ground state (2 atoms, 10×10×10 k-mesh, 10×10×10 k-mesh for the field's response in a reduced basis): 19 s on 4 vCPUs (AMD EPYC)."]}}